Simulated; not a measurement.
{"formula": "TiCo4Ga", "space_group": "F-43m", "property": "Bader charges", "method": {"name": "r²SCAN, with Bader's analysis of the density", "program": "our DFT code", "known_error": "In our tests on over 100 crystals, our DFT code's and VASP's mean charges of an element differed by 0.01 e in the median, and by about 0.3 e at most, in perchlorates, where our DFT code's match a calculation with all the electrons."}, "notes": ["A Bader charge is not an oxidation state: in a salt it's usually smaller, and in an alloy it also counts how the atoms share the space.", "Our own script averages the atoms' charges, and gives any maximum of the density on a bond between two like atoms of a non-metal or metalloid to those atoms.", "Electrons between the atoms, as in an electride, count as an atom's unless the density has a maximum there.", "The remaining notes are on the crystal's structure and ground state.", "r²SCAN puts the magnetic metals Cr, Fe and Co too low in energy beside many of their compounds, so one that has been made can seem unstable, most of all where that element is among its competing phases.", "r²SCAN can give a metal moments that are too large, or that the real one lacks, and can choose the wrong order."], "structure": {"cell": {"a": 6.665}, "sites": [["Ti", "4a", 0, 0, 0], ["Co", "16e", 0.6253, 0.6253, 0.6253], ["Ga", "4c", 0.25, 0.25, 0.25]], "relaxed_in": "r²SCAN", "starting_structure": "a calculated one from the Alexandria database"}, "values": {"mean_charges_e": {"Ti": 1.41, "Co": -0.37, "Ga": 0.05}, "mean_basin_volumes_Å3": {"Ti": 10.1, "Co": 12.4, "Ga": 14.3}}, "ground_state": {"method": "r²SCAN", "program": "our DFT code", "energy_above_hull_meV_per_atom": 178, "magnetic_order": "ferrimagnetic"}, "run_times": {"this_property": ["Our DFT code, r²SCAN single point with Bader charges (6 atoms, 12×12×12 k-mesh, spin-polarised): 2.2 min on 4 vCPUs (Intel Xeon)."]}}